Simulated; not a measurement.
{"what": "The least recoil energy that knocks WH off a surface, as in sputtering and in the ion step of plasma atomic layer etching", "surface": "bare W(110), then modified (added H: 18 in the cell, or 21.2 per nm²)", "kick": "It's given to the group WH, led by its W, with ligands that it shared with its neighbours, along the outward normal.", "series": "Other records change the material, its ending, the modifier, its coverage, the kicked atoms or the angle.", "method": "Born–Oppenheimer molecular dynamics in plane-wave PAW DFT, with r²SCAN in VASP, a cutoff of 400 eV and no dipole correction. It has a shifted 2×2 mesh, Gaussian smearing of 0.2 eV, whose free energy it follows, and the PAW files H and W.", "search": "The kicked atoms are given one common velocity, and the rest start still, at 0 K. Velocity Verlet moves them on VASP's forces, with no thermostat and a time step that keeps each move under about 0.1 Å. As bonds stretch, the electrons are solved again from spin-polarised starts, and a lower state is taken. A trial near the threshold then goes back to about where that state became the lower. The energy that it still gains is added to the outward motion of the kicked atoms and their ligands. A trial ends once the leading atom has turned back, or has come clear, with whatever it carries, by 2.5 Å more than the covalent radii's sum and at least 4 Å, or by 0.8 Å less once it's over the whole slab and pulled by under 0.2 eV/Å. One that does neither in 1.6 ps or 700 steps, or that nears the slab's next image, counts as not leaving. One that is clear counts as leaving if it has energy to spare. That is its kinetic energy along the normal, less the binding that remains and the numerical drift of the total energy, of which a hot molecule, or one with atoms that weren't kicked, is charged only its rise's share. The binding comes from the slab and the fragment calculated apart, each neutral and as it stands. Kicks are tried until one that takes it off and one that doesn't lie within 6%. That assumes that a stronger kick never does less, which can fail where the atom runs into others or can take them with it. Where that seemed likely, a weaker kick was tried too.", "limits": "This is one site and one direction, and counts only the first flight. What leaves is taken to be neutral, and the electrons stay in their lowest state that was found. Their total spin is free to change, which a real flight may be too quick for, and would then cost more. There are no vibrations, which would spread the threshold, and no spin–orbit coupling, which would lower it for a heavy open-shell atom. It isn't the ion energy at which sputtering begins, since an ion passes on only part of its energy, and that has to be turned outwards.", "check_against_measurements": "Three thresholds in r²SCAN were checked against electron-beam damage. A threshold's largest part is the energy to free an atom, which was checked by 24 elements' cohesive energies, without zero-point or spin–orbit terms. In r²SCAN those are a mean of 0.36 eV (6%) off, and the differences between elements 0.51 eV (25%), of which 94% have the right sign. The three thresholds meet the marks that were set beforehand, but those differences miss theirs, of 20%, so a comparison between elemental solids is rough. W's own cohesive energy is 8.06 eV, 9.4% under the measured one (Kittel, 2005). Its bonds to other elements weren't checked.", "slab": "W₆₀H₁₈, over 85 Å². The slab was cut from the bulk crystal, with 5 atomic layers. The lowest 2 are held at the bulk's places. The modified layer is the lowest, in r²SCAN+rVV10 in our DFT code, of those that learned potentials proposed after 24,427 trial structures. A plasma leaves a layer that is less ordered, and often thicker. Its lattice is r²SCAN+rVV10's, from our DFT code. Its free atoms were relaxed in r²SCAN in VASP, to a largest force of 0.04 eV/Å.", "threshold_in_r²SCAN": {"eV": 10.7, "between_eV": [10.38, 10.95], "found": "as the middle of those two kicks, to within 2.7%", "the_W_leaves_just_above_it_as": "WH₄"}, "the_kicked_atoms": {"about": "In r²SCAN, before the kick. Bonds are judged by distance, up to 1.25 times the covalent radii's sum, but none is counted between a compound's cations, and only one for an H on a non-metal. Bader's charges scatter by about 0.1 e between like atoms.", "kicked_mass_Da": 184.8, "depth_of_the_W_under_the_highest_atom_Å": 1.21, "bonds_to_the_rest_Å": {"W–W": [2.74, 2.74, 2.74, 2.74, 2.83, 2.83, 3.18, 3.18, 3.23, 3.23], "W–H": [1.92, 1.92, 1.92], "H–W": [1.86]}, "bonds_within_the_group_Å": {"W–H": [1.92]}, "in_the_way": "Going straight, a kicked W would pass 1.49 Å from H 44. They're 1.92 Å apart at rest, and their covalent radii sum to 1.93. That atom is carried off too.", "Bader_charges_e": {"the_kicked_W": 0.56, "the_whole_group": 0.23, "mean_of_the_atoms_that_hold_it": {"H": -0.32, "W": 0.28}}}, "frozen_removal_energy": {"about": "The energy to take the kicked atoms far away with every atom frozen, theirs and the slab's, as single points on the r²SCAN structure. The slab and the free atoms are each neutral, and each the lowest that a few starting spins led to. The other methods start from r²SCAN's electronic states, and only rVV10 has long-range dispersion. Nothing relaxes, so it's more than a desorption energy.", "eV": {"r²SCAN": 11.44, "r²SCAN+rVV10": 11.87, "PBEsol": 12.69, "RPBE": 10.45}, "the_methods": "agree that it costs energy", "spread_eV": 2.23, "spread_%_of_r²SCAN's": 19.5, "moments_in_r²SCAN_μB": {"free WH": 5, "the slab that is left": 0.0}}, "trials_in_r²SCAN": [{"kick_eV": 10.38, "outcome": "the W turned back", "after_fs": 258, "steps_calculated": 142, "highest_rise_of_the_group's_centre_Å": 3.18, "gained_by_changes_of_spin_state_eV": 0.03, "drift_of_the_total_energy_%_of_the_kick": 0.0}, {"kick_eV": 10.95, "outcome": "WH₄ leaves", "after_fs": 343, "steps_calculated": 177, "highest_rise_of_the_group's_centre_Å": 4.26, "kinetic_energy_along_the_normal_eV": 0.23, "binding_that_remains_eV": 0.14, "spare_eV": 0.09, "gained_by_changes_of_spin_state_eV": 0.01, "drift_of_the_total_energy_%_of_the_kick": 0.0}, {"kick_eV": 16.32, "outcome": "WH₄ leaves", "after_fs": 185, "steps_calculated": 111, "highest_rise_of_the_group's_centre_Å": 5.36, "kinetic_energy_along_the_normal_eV": 5.7, "binding_that_remains_eV": 0.04, "spare_eV": 5.65, "gained_by_changes_of_spin_state_eV": 0.02, "drift_of_the_total_energy_%_of_the_kick": 0.1}], "the_slowest_flight_that_left": {"about": "In r²SCAN, after the kick of 10.95 eV. The rise, the kinetic energy and the pull are along the normal, for the centre of mass of the kicked atoms with any ligands that hung on them, less any that have broken away. Their moment is that within the PAW spheres, which hold only part of it.", "columns": ["fs", "rise_Å", "kinetic_energy_eV", "the_cell's_potential_energy_eV", "pull_back_eV_per_Å", "moment_μB"], "rows": [[16.19, 0.53, 9.43, 1.32, 3.5, 0.0], [33.79, 1.06, 7.71, 3.09, 3.7, 1.34], [51.39, 1.53, 6.13, 4.5, 3.01, 2.57], [73.39, 2.04, 4.44, 6.1, 3.35, 3.03], [97.59, 2.51, 2.74, 7.76, 3.47, 3.05], [134.99, 3.02, 1.02, 9.55, 3.18, 2.47], [200.99, 3.51, 0.31, 10.06, 0.58, 1.92], [295.12, 4.0, 0.27, 8.84, -0.82, 1.73]], "hardest_pull_eV_per_Å": 3.84, "at_a_rise_of_Å": 2.31, "as_WH₄_comes_clear": {"angle_from_the_normal_deg": 13, "kinetic_energy_of_its_sideways_motion_eV": 0.01, "kinetic_energy_of_its_rotation_and_vibration_eV": 0.39, "kinetic_energy_of_the_slab_eV": 1.79, "largest_move_of_an_atom_of_the_slab_Å": 1.68}}, "tests_of_the_method": {"The frozen removal energy in r²SCAN on a shifted 4×4 mesh": {"eV": 11.39, "difference_eV": -0.06, "difference_%": -0.5}}, "structure": {"about": "In Å, with atoms counted from 0.", "cell": [[10.485, 0.0, 0.0], [-3.813, 8.088, 0.0], [0.0, 0.0, 24.3]], "symbols": ["W", "W", "W", "W", "W", "W", "W", "W", "W", "W", "W", "W", "W", "W", "W", "W", "W", "W", "W", "W", "W", "W", "W", "W", "W", "W", "W", "W", "W", "W", "W", "W", "W", "W", "W", "W", "W", "W", "W", "W", "W", "W", "H", "H", "H", "H", "H", "H", "H", "H", "H", "W", "W", "W", "W", "W", "W", "W", "W", "W", "W", "W", "W", "W", "W", "W", "W", "W", "W", "H", "H", "H", "H", "H", "H", "H", "H", "H"], "positions": [[-0.477, 4.718, 2.0], [0.0, 7.414, 2.0], [1.43, 0.674, 2.0], [1.906, 3.37, 2.0], [2.383, 6.066, 2.0], [4.289, 2.022, 2.0], [4.766, 4.718, 2.0], [5.242, 7.414, 2.0], [6.672, 0.674, 2.0], [7.149, 3.37, 2.0], [-2.86, 6.066, 2.0], [-0.953, 2.022, 2.0], [0.953, 5.392, 4.235], [5.242, 0.0, 4.235], [2.86, 1.348, 4.235], [3.336, 4.044, 4.235], [3.813, 6.74, 4.235], [5.719, 2.696, 4.235], [6.196, 5.392, 4.235], [0.0, 0.0, 4.235], [8.102, 1.348, 4.235], [-1.906, 4.044, 4.235], [-1.43, 6.74, 4.235], [0.477, 2.696, 4.235], [2.383, 6.066, 6.462], [6.672, 0.674, 6.488], [4.289, 2.022, 6.485], [4.766, 4.718, 6.489], [5.242, 7.414, 6.485], [7.149, 3.37, 6.462], [3.81, 6.739, 8.723], [8.087, 1.382, 8.71], [5.722, 2.697, 8.723], [6.21, 5.358, 8.71], [0.003, 0.001, 8.723], [-1.909, 4.043, 8.723], [5.242, 7.414, 10.762], [-0.953, 2.022, 10.957], [7.149, 3.37, 11.077], [-2.86, 6.066, 10.949], [1.43, 0.674, 11.077], [-0.477, 4.718, 10.762], [-2.821, 4.767, 12.281], [3.794, 5.576, 12.284], [6.632, 1.974, 12.281], [0.018, 1.164, 12.284], [-2.074, 0.699, 11.907], [0.167, 3.345, 11.907], [-4.599, 6.041, 11.907], [2.898, 7.463, 12.281], [-1.925, 2.881, 12.284], [7.625, 6.066, 6.488], [11.915, 0.674, 6.462], [9.532, 2.022, 6.489], [10.008, 4.718, 6.485], [10.485, 7.414, 6.489], [12.391, 3.37, 6.488], [9.041, 6.774, 8.71], [13.342, 1.347, 8.723], [10.976, 2.662, 8.71], [11.441, 5.393, 8.723], [5.257, -0.034, 8.71], [3.322, 4.078, 8.71], [10.485, 7.414, 10.957], [4.289, 2.022, 10.762], [12.391, 3.37, 10.949], [2.383, 6.066, 11.077], [6.672, 0.674, 10.949], [4.766, 4.718, 10.957], [1.866, 4.67, 12.281], [9.364, 6.091, 11.907], [12.43, 2.071, 12.281], [4.933, 0.649, 11.907], [2.841, 0.184, 12.284], [5.737, 3.86, 12.284], [0.972, 6.556, 12.284], [7.585, 7.366, 12.281], [3.645, 3.395, 11.907]], "held_atoms": [0, 1, 2, 3, 4, 5, 6, 7, 8, 9, 10, 11, 12, 13, 14, 15, 16, 17, 18, 19, 20, 21, 22, 23], "kicked_atoms": [38, 42], "direction_of_the_kick": [0, 0, 1], "moves_of_over_0.2_Å_by_the_end_of_the_trial_at_10.95_eV": {"W 37": [0.07, -0.1, -0.17], "W 38": [0.06, 0.14, 4.26], "W 41": [-0.22, -0.12, 0.24], "H 42": [-1.16, -2.11, 4.32], "H 43": [-0.92, -0.83, -0.15], "H 44": [1.6, 2.85, 3.24], "H 45": [-0.57, -0.63, -0.22], "H 46": [-0.62, 1.36, -0.78], "H 47": [-1.59, -0.09, 0.11], "H 48": [0.1, -0.2, -0.02], "H 49": [0.75, -0.13, -0.3], "H 50": [-0.17, 0.27, 4.22], "W 64": [0.2, 0.06, 0.17], "H 69": [-1.26, -0.75, -0.07], "H 70": [-0.8, -0.87, 0.33], "H 71": [-0.33, -0.02, 0.01], "H 72": [0.86, 0.92, 0.25], "H 73": [0.62, 0.6, -0.23], "H 74": [0.63, 1.15, 3.07], "H 75": [0.16, 0.17, 0.02], "H 76": [0.6, 0.06, -0.01], "H 77": [1.25, 0.02, 0.26]}}, "run_times": ["r²SCAN relaxation in VASP (78 atoms): 794 s on 32 vCPUs (Intel Xeon).", "single point in VASP (r²SCAN), 6 runs (73 to 78 atoms): 161 to 1,240 s each on 32 vCPUs (AMD EPYC, Intel Xeon).", "single points of a free atom or molecule in VASP, in several spin states (r²SCAN), 3 runs (2 to 5 atoms): 201 to 333 s each on 16 vCPUs (AMD EPYC, Intel Xeon).", "a leg of a r²SCAN trajectory in VASP, 12 runs (78 atoms): 1,782 to 5,318 s each on 32 vCPUs (AMD EPYC, Intel Xeon).", "single points in VASP (r²SCAN, r²SCAN+rVV10, PBEsol, RPBE), 2 runs (76 to 78 atoms): 246 to 385 s each on 32 vCPUs (AMD EPYC, Intel Xeon).", "single points of a free atom or molecule in VASP, in several spin states (r²SCAN, r²SCAN+rVV10, PBEsol, RPBE) (2 atoms): 407 s on 16 vCPUs (AMD EPYC).", "r²SCAN single point in VASP, with Bader's charges by critic2 (78 atoms): 178 s on 32 vCPUs (AMD EPYC)."]}